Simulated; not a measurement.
{"formula": "GeAsSe", "space_group": "C2/m", "property": "quasiparticle band gap", "method": {"name": "G₀W₀ from r²SCAN, without phonons or spin–orbit coupling, but for the values that name the coupling", "program": "dft", "known_error": "In our tests on 44 semiconductors without heavy atoms, none an oxide, G₀W₀ from r²SCAN missed the measured band gap by 0.15 eV on average, and was more often too wide."}, "notes": ["For the gap with spin–orbit coupling, each band edge is moved as the coupling moves it in r²SCAN.", "The DFT code gives the quasiparticle levels, and our own scripts extrapolate them in plane waves and k-points and interpolate them onto a denser mesh of k-points.", "Coordinates of k are in the reciprocal axes of the conventional cell."], "caution": "The crystal's structure or ground state is in some doubt; see the notes after the results.", "structure": {"cell": {"a": 11.511, "b": 3.84, "c": 6.773, "beta": 93.78}, "sites": [["Ge", "4i", 0.0514, 0, 0.2916], ["As", "4i", 0.4003, 0, 0.9192], ["Se", "4i", 0.1454, 0, 0.6151]], "relaxed_in": "r²SCAN+rVV10", "starting_structure": "a calculated one from the Alexandria database"}, "values": {"band_gap_eV": 1.27, "gap_type": "indirect", "valence_top_at": "zone-boundary point k = (1, 0, −0.5)", "conduction_bottom_at": "near k = (0.52, 0, 0.23)", "least_direct_gap_eV": 1.39, "least_direct_gap_at": "near k = (0.52, 0, 0.23)", "numerical_error_eV": 0.11, "quasiparticle_weight_at_valence_top": 0.77, "quasiparticle_weight_at_conduction_bottom": 0.79, "gap_between_the_same_states_in_r²SCAN_eV": 0.71, "gap_between_the_same_states_with_bare_exchange_eV": 5.4, "band_gap_with_spin_orbit_eV": 1.26, "least_direct_gap_with_spin_orbit_eV": 1.39}, "ground_state": {"method": "r²SCAN+rVV10", "program": "dft", "energy_above_hull_meV_per_atom": 59, "band_gap_eV": 0.65, "magnetic_order": "none"}, "notes_on_the_results": {"notes": ["G₀W₀ starts from r²SCAN without rVV10, whose gap on this structure is 0.67 eV.", "In r²SCAN+rVV10 the conduction-band bottom lies elsewhere, at a point near k = (0.57, 0.48, 0.47). G₀W₀ puts the band there 0.11 eV above its own bottom.", "On 96 k-points, with the screening and the empty bands cut off at 100 eV, G₀W₀'s gap is an unconverged 1.15 eV. Extrapolating the mesh, from 48 and 96 points, changes that by +0.06 eV. Extrapolating the basis, by runs with harder PAW files and cutoffs of up to 260 eV on a coarser mesh, and by a remainder that is fitted to higher cutoffs in small cells, changes it by +0.07 eV. An edge lies between the mesh's points, where the correction is interpolated. The numerical error is about ±0.11 eV, mostly from interpolating between the mesh's k-points.", "Spin–orbit coupling changes r²SCAN's gap by under 0.02 eV.", "The remaining notes are on the crystal's structure and ground state.", "The crystal lies 59 meV per atom above another structure of this formula, a measured one (COD 1524563) in space group Pnna."]}, "run_times": {"this_property": ["G₀W₀@r²SCAN quasiparticle energies with their ground state, 2 runs (6 atoms, 384 bands, 100 eV screening cutoff): 12 s (48 k-points) and 25 s (96 k-points) on 16 vCPUs (AMD EPYC).", "G₀W₀@r²SCAN quasiparticle energies with their ground state, 4 runs (6 atoms, 4 k-points): from 9 s (384 bands, 100 eV screening cutoff) to 57 s (1,467 bands, 260 eV screening cutoff) on 4 vCPUs (AMD EPYC), summing to 1.7 min.", "r²SCAN+rVV10 single point with band energies, 2 runs (6 atoms, 162 k-points): 10 s (bands at 5 k-points) and 12 s (bands at 35 k-points) on 4 vCPUs (AMD EPYC).", "r²SCAN single point, 2 runs (6 atoms): 5 s (60 k-points) and 12 s (288 k-points) on 4 vCPUs (AMD EPYC).", "r²SCAN single point with band energies (6 atoms, 162 k-points, bands at 235 k-points): 8 s on 16 vCPUs (AMD EPYC).", "r²SCAN single point with band energies, 3 runs (6 atoms, 162 k-points): from 8 s (bands at 15 k-points) to 12 s (bands at 50 k-points) on 4 vCPUs (AMD EPYC), summing to 28 s.", "r²SCAN+SOC single point with band energies (6 atoms, 108 k-points, with a search for the band edges over many further k-points): 19 s on 16 vCPUs (AMD EPYC).", "Together these used 28 vCPU-minutes."]}}